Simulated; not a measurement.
{"material": "PdAs₂ on ZnSe(001)", "family": "metallic compounds on III–V and II–VI semiconductors", "design": {"semiconductor": "ZnSe", "face": "(001)", "contact": "PdAs2"}, "name": "PdAs₂ on ZnSe(001)", "semiconductor": "ZnSe", "semiconductor_face": "(001)", "contact": "PdAs2", "contact_structure": "relaxed from COD 9012346", "contact_space_group": "Pa-3", "spin": "none, so any magnetic order is left out", "terminating_element": null, "segregated_element": null, "method": "Periodic cells of alternating semiconductor and contact, each with two interfaces and its own orientation of the contact, which takes the strain. The learned potential PET-MAD chose each cell's endings and arrangement. Our DFT code then relaxed all but the semiconductor's middle in r²SCAN (PAW, 480 eV). A barrier joins r²SCAN's Fermi level to the bulk's HSE06 band edges through the electrostatic potential in that middle, with spin–orbit coupling in the valence edge. It and the interface energy are means of the cell's two interfaces. The interface energy is against the bulk semiconductor and the strained contact, whose strain energy is the learned potential's, at the chemical potentials given, which are in the middle of any range that is left free, and against the pure element for any added atoms. That with no reservoir has each cell at the potentials that favour it least, of those that the two crystals allow. A relaxation has settled once its forces are under 0.12 eV/Å and the next step promises under 0.03 eV, or once they are under 0.35 eV/Å and two steps have gained under 0.03 eV.", "check_against_measurements": {"summary": "This method failed its comparison with measurements on such contacts. Against 47 published barriers of cleanly laid contacts on III–V crystals, nearly all pure metals and two on an antimony-covered face, it was 0.30 eV off (root mean square), and 0.19 eV too low on average. The difference between two contacts on one crystal was 0.22 eV off, which is worse than the 0.17 eV of predicting none, though the difference between two semiconductors under one metal did beat that. These compounds, the ordered alloys and interface energies are unchecked. So these values are this method's, and aren't known to be a real contact's.", "properties": {}}, "notes": ["arsenic's chemical potential is against its layers as r²SCAN relaxed them, which lie much further apart than in grey arsenic", "every interface is clean and at 0 K; the search lets the outer 3 to 4 Å of each crystal mix, which for a reactive metal can take up most or all of the contact, as that may be only 11 Å thick", "the search is short and can miss the lowest arrangement, and the barriers have no image lowering or band bending", "the k-mesh is shifted to leave out the zone's centre, so states at a band's very edge aren't sampled; a negative barrier means that the Fermi level lies in the band, and its size is rough", "VASP supplied the band edges' small steps from the k-mesh to the true extrema, and the spin–orbit shift", "the comparison with measurements above has no II–VI crystal; in a separate one, electron barriers on ZnS, ZnTe and CdTe were nearly 0.4 eV too low"], "caution": "Some of these results are doubtful; see the notes after them.", "electron_barrier_eV": 1.6, "hole_barrier_eV": 0.69, "hse06_band_gap_eV": 2.29, "interface_energy_J_per_m2": 1.14, "interface_energy_with_no_reservoir_J_per_m2": 1.54, "values_are": "means over the cells", "cells_without_a_result": 0, "barrier_standard_error_eV": 0.15, "barrier_standard_error_is": "from these cells' scatter", "chemical_potentials_against_the_elements_eV": {"Zn": -0.85, "Se": -0.85, "Pd": -0.52, "As": -0.26}, "cells": [{"contact_face": "(100)", "contact_strains_percent": [5.1, 5.1], "area_angstrom2": 80.3, "formula": "As40Pd20Se44Zn43", "electron_barrier_eV": 1.88, "hole_barrier_eV": 0.41, "interface_energy_J_per_m2": 1.02, "rough_electron_barriers_at_the_semiconductors_upper_and_lower_faces_from_the_field_in_its_middle_eV": [2.04, 1.72], "k_mesh": [4, 4, 1], "largest_force_eV_per_angstrom": 0.041, "relaxation_settled": true, "thickest_mixed_layer_angstrom": 0.0, "contact_atoms": 60, "contact_atoms_over_3.6_angstrom_from_the_semiconductors": 42, "structure_from_the_learned_potential": {"lattice_angstrom": [[4.007, 8.015, 0.0], [-8.015, 4.007, 0.0], [3.156, -0.784, 39.989]], "species": ["As", "As", "As", "As", "As", "As", "As", "As", "As", "As", "As", "As", "Pd", "Pd", "Pd", "Pd", "Zn", "Zn", "Zn", "Se", "Se", "Se", "Se", "Se", "Zn", "Zn", "Zn", "Zn", "Zn", "Se", "Se", "Se", "Se", "Se", "Zn", "Zn", "Zn", "Zn", "Zn", "Se", "Se", "Se", "Se", "Se", "Zn", "Zn", "Zn", "Zn", "Zn", "Se", "Se", "Se", "Se", "Se", "Zn", "Zn", "Zn", "Zn", "Zn", "Se", "Se", "Se", "Se", "Se", "Zn", "Zn", "Zn", "Zn", "Zn", "Se", "Se", "Se", "Se", "Se", "Zn", "Zn", "Zn", "Zn", "Zn", "Se", "Se", "Se", "Se", "Se", "Zn", "Zn", "Zn", "Zn", "Zn", "Se", "Se", "Se", "Se", "Se", "Zn", "Zn", "Zn", "Zn", "Zn", "Se", "Se", "Se", "Se", "As", "As", "As", "As", "Pd", "Pd", "Pd", "Pd", "As", "As", "As", "As", "As", "As", "As", "As", "Pd", "Pd", "Pd", "Pd", "As", "As", "As", "As", "As", "As", "As", "As", "Pd", "Pd", "Pd", "Pd", "As", "As", "As", "As", "As", "As", "As", "As", "Pd", "Pd", "Pd", "Pd"], "cartesian_positions_angstrom": [[-3.288, 2.892, -17.074], [-2.987, 6.339, -17.088], [-5.294, 8.894, -17.061], [3.028, 8.322, -17.033], [-6.324, 6.386, -15.119], [-2.694, 10.969, -15.032], [-0.324, 8.466, -15.006], [-0.699, 4.99, -14.992], [-3.283, 2.681, -14.628], [-2.918, 6.096, -14.646], [3.15, 8.11, -14.586], [-5.305, 8.632, -14.597], [-0.762, 2.569, -14.563], [-4.859, 4.537, -14.544], [-2.798, 8.55, -14.542], [1.196, 6.58, -14.494], [0.092, 7.958, -12.506], [-0.246, 3.954, -12.476], [-3.859, 8.069, -12.166], [-3.978, 2.047, -11.433], [-4.02, 5.871, -11.4], [0.012, 1.88, -11.376], [-3.991, 10.246, -11.377], [-0.02, 5.956, -11.196], [-1.968, 10.035, -9.991], [-1.998, 1.98, -9.994], [-6.016, 6.031, -9.966], [2.143, 5.996, -9.862], [-2.141, 6.006, -9.85], [-5.994, 4.013, -8.518], [-2.008, 8.041, -8.501], [-2.018, 3.972, -8.497], [2.005, 8.023, -8.488], [-6.0, 7.998, -8.48], [-7.994, 4.009, -7.105], [-0.01, 4.007, -7.096], [-0.001, 8.01, -7.091], [-4.014, 4.002, -7.087], [-3.997, 8.019, -7.077], [-0.003, 10.013, -5.66], [-4.005, 6.008, -5.66], [-4.006, 10.026, -5.66], [0.002, 2.002, -5.666], [-0.002, 6.007, -5.665], [2.004, 6.011, -4.25], [-2.004, 2.004, -4.25], [-2.004, 6.011, -4.25], [-2.004, 10.018, -4.25], [-6.011, 6.011, -4.25], [2.004, 8.014, -2.834], [-2.004, 4.007, -2.834], [-2.004, 8.014, -2.834], [-6.011, 4.007, -2.834], [-6.011, 8.014, -2.834], [-4.007, 8.014, -1.417], [0.0, 0.0, -1.417], [0.0, 4.007, -1.417], [0.0, 8.014, -1.417], [-4.007, 4.007, -1.417], [-4.007, 10.018, 0.0], [0.0, 2.004, 0.0], [0.0, 6.011, 0.0], [0.0, 10.018, 0.0], [-4.007, 6.011, 0.0], [-2.004, 6.011, 1.417], [-2.004, 10.018, 1.417], [-6.011, 6.011, 1.417], [2.004, 6.011, 1.417], [-2.004, 2.004, 1.417], [-2.004, 8.014, 2.834], [-6.011, 4.007, 2.834], [-6.011, 8.014, 2.834], [2.004, 8.014, 2.834], [-2.004, 4.007, 2.834], [0.0, 4.007, 4.25], [0.0, 8.014, 4.25], [-4.007, 4.007, 4.25], [-4.007, 8.014, 4.25], [0.0, 0.0, 4.25], [-0.016, 6.0, 5.663], [-0.048, 10.023, 5.656], [-4.023, 6.01, 5.638], [-3.964, 10.013, 5.649], [0.027, 2.014, 5.662], [-2.024, 2.033, 7.017], [2.036, 5.977, 7.028], [-2.041, 6.17, 7.087], [-5.985, 5.867, 7.131], [-2.012, 10.024, 7.226], [2.026, 8.013, 8.368], [-2.143, 4.059, 8.429], [-5.882, 7.977, 8.479], [-2.136, 8.013, 8.58], [-5.906, 4.008, 8.626], [-0.019, 3.975, 9.535], [-0.008, 7.849, 9.68], [0.001, 0.173, 9.766], [-2.442, 3.376, 10.776], [-5.626, 8.544, 10.878], [-0.259, 9.861, 11.11], [0.276, 5.909, 11.172], [-0.273, 2.161, 11.225], [-3.781, 10.124, 11.238], [-5.263, 7.154, 12.996], [-2.822, 4.578, 13.003], [0.662, 9.172, 13.204], [-4.758, 10.611, 13.346], [0.691, 6.621, 13.63], [-1.262, 2.626, 13.688], [-5.223, 4.675, 13.747], [-3.313, 8.629, 13.803], [-1.837, 6.534, 14.161], [0.833, 4.06, 14.266], [-7.718, 4.612, 14.3], [-1.245, 10.169, 14.354], [1.195, 7.538, 15.942], [-2.173, 3.089, 15.945], [-4.776, 5.578, 16.02], [-4.215, 9.084, 16.054], [1.746, 3.619, 16.603], [-0.244, 9.636, 16.589], [3.758, 7.635, 16.584], [-2.25, 5.623, 16.552], [-0.301, 2.148, 17.233], [-2.28, 8.144, 17.243], [-5.738, 3.67, 17.242], [0.262, 5.681, 17.227], [3.275, 6.671, 18.885], [-2.728, 4.67, 18.864], [0.724, 9.157, 18.887], [-5.288, 7.144, 18.895], [-3.242, 8.63, 19.548], [-1.251, 2.622, 19.541], [0.757, 6.631, 19.536], [-5.253, 4.619, 19.554], [0.217, 0.538, 20.136], [-1.778, 6.555, 20.099], [-1.163, 10.095, 20.138], [0.835, 4.084, 20.129], [-4.196, 9.113, 21.88], [-2.189, 3.106, 21.879], [1.226, 7.584, 21.868], [-4.796, 5.571, 21.89], [1.8, 3.673, 22.436], [-0.189, 9.694, 22.459], [3.702, 7.638, 22.432], [-2.325, 5.654, 22.408]]}, "structure_relaxed_in_r2scan": {"lattice_angstrom": [[4.007, 8.015, 0.0], [-8.015, 4.007, 0.0], [3.15, -0.754, 40.003]], "species": ["As", "As", "As", "As", "As", "As", "As", "As", "As", "As", "As", "As", "Pd", "Pd", "Pd", "Pd", "Zn", "Zn", "Zn", "Se", "Se", "Se", "Se", "Se", "Zn", "Zn", "Zn", "Zn", "Zn", "Se", "Se", "Se", "Se", "Se", "Zn", "Zn", "Zn", "Zn", "Zn", "Se", "Se", "Se", "Se", "Se", "Zn", "Zn", "Zn", "Zn", "Zn", "Se", "Se", "Se", "Se", "Se", "Zn", "Zn", "Zn", "Zn", "Zn", "Se", "Se", "Se", "Se", "Se", "Zn", "Zn", "Zn", "Zn", "Zn", "Se", "Se", "Se", "Se", "Se", "Zn", "Zn", "Zn", "Zn", "Zn", "Se", "Se", "Se", "Se", "Se", "Zn", "Zn", "Zn", "Zn", "Zn", "Se", "Se", "Se", "Se", "Se", "Zn", "Zn", "Zn", "Zn", "Zn", "Se", "Se", "Se", "Se", "As", "As", "As", "As", "Pd", "Pd", "Pd", "Pd", "As", "As", "As", "As", "As", "As", "As", "As", "Pd", "Pd", "Pd", "Pd", "As", "As", "As", "As", "As", "As", "As", "As", "Pd", "Pd", "Pd", "Pd", "As", "As", "As", "As", "As", "As", "As", "As", "Pd", "Pd", "Pd", "Pd"], "cartesian_positions_angstrom": [[-3.314, 2.883, -17.078], [-2.984, 6.348, -17.114], [-5.306, 8.897, -17.1], [3.032, 8.324, -17.046], [-6.334, 6.406, -15.132], [-2.707, 10.969, -15.044], [-0.353, 8.466, -14.986], [-0.698, 4.997, -15.01], [-3.298, 2.684, -14.622], [-2.915, 6.117, -14.676], [3.145, 8.132, -14.593], [-5.322, 8.664, -14.656], [-0.777, 2.585, -14.57], [-4.863, 4.555, -14.535], [-2.812, 8.56, -14.494], [1.177, 6.591, -14.501], [0.071, 7.966, -12.48], [-0.245, 3.948, -12.456], [-3.819, 8.047, -12.051], [-3.972, 2.059, -11.427], [-4.013, 5.84, -11.398], [0.018, 1.866, -11.392], [-3.981, 10.247, -11.389], [-0.021, 5.958, -11.197], [-1.964, 10.04, -9.973], [-1.986, 1.978, -9.982], [-6.021, 6.022, -9.952], [2.15, 5.997, -9.851], [-2.143, 5.997, -9.82], [-5.994, 4.012, -8.52], [-2.005, 8.043, -8.509], [-2.013, 3.962, -8.497], [2.01, 8.023, -8.499], [-5.994, 7.996, -8.494], [-7.995, 4.009, -7.095], [-0.004, 4.005, -7.088], [0.003, 8.009, -7.086], [-4.014, 3.998, -7.077], [-3.996, 8.018, -7.067], [-0.002, 10.01, -5.668], [-4.004, 6.007, -5.67], [-4.006, 10.025, -5.67], [0.004, 2.001, -5.674], [-0.001, 6.007, -5.676], [2.004, 6.011, -4.25], [-2.004, 2.004, -4.25], [-2.004, 6.011, -4.25], [-2.004, 10.018, -4.25], [-6.011, 6.011, -4.25], [2.004, 8.014, -2.834], [-2.004, 4.007, -2.834], [-2.004, 8.014, -2.834], [-6.011, 4.007, -2.834], [-6.011, 8.014, -2.834], [-4.007, 8.014, -1.417], [0.0, 0.0, -1.417], [0.0, 4.007, -1.417], [0.0, 8.014, -1.417], [-4.007, 4.007, -1.417], [-4.007, 10.018, 0.0], [0.0, 2.004, 0.0], [0.0, 6.011, 0.0], [0.0, 10.018, 0.0], [-4.007, 6.011, 0.0], [-2.004, 6.011, 1.417], [-2.004, 10.018, 1.417], [-6.011, 6.011, 1.417], [2.004, 6.011, 1.417], [-2.004, 2.004, 1.417], [-2.004, 8.014, 2.834], [-6.011, 4.007, 2.834], [-6.011, 8.014, 2.834], [2.004, 8.014, 2.834], [-2.004, 4.007, 2.834], [0.0, 4.007, 4.25], [0.0, 8.014, 4.25], [-4.007, 4.007, 4.25], [-4.007, 8.014, 4.25], [0.0, 0.0, 4.25], [-0.01, 6.002, 5.673], [-0.05, 10.022, 5.671], [-4.026, 6.008, 5.651], [-3.954, 10.012, 5.663], [0.027, 2.009, 5.674], [-2.025, 2.021, 7.006], [2.044, 5.971, 7.016], [-2.035, 6.191, 7.063], [-5.991, 5.832, 7.12], [-2.009, 10.016, 7.236], [2.034, 8.001, 8.381], [-2.142, 4.059, 8.42], [-5.888, 7.966, 8.477], [-2.145, 8.0, 8.606], [-5.896, 3.999, 8.66], [-0.024, 3.965, 9.512], [-0.004, 7.829, 9.663], [0.003, 0.155, 9.77], [-2.463, 3.355, 10.72], [-5.609, 8.559, 10.834], [-0.245, 9.812, 11.118], [0.288, 5.9, 11.2], [-0.278, 2.156, 11.247], [-3.762, 10.1, 11.264], [-5.245, 7.131, 13.007], [-2.786, 4.554, 12.97], [0.688, 9.146, 13.195], [-4.758, 10.597, 13.35], [0.704, 6.604, 13.655], [-1.262, 2.614, 13.706], [-5.21, 4.648, 13.766], [-3.312, 8.62, 13.833], [-1.829, 6.505, 14.157], [0.834, 4.05, 14.262], [-7.728, 4.606, 14.314], [-1.227, 10.14, 14.346], [1.182, 7.542, 15.95], [-2.179, 3.098, 15.944], [-4.796, 5.599, 16.003], [-4.212, 9.101, 16.053], [1.732, 3.629, 16.592], [-0.246, 9.642, 16.585], [3.752, 7.642, 16.589], [-2.255, 5.624, 16.531], [-0.306, 2.156, 17.234], [-2.275, 8.147, 17.233], [-5.744, 3.676, 17.223], [0.256, 5.679, 17.235], [3.264, 6.685, 18.896], [-2.743, 4.677, 18.84], [0.722, 9.159, 18.879], [-5.293, 7.169, 18.893], [-3.256, 8.648, 19.534], [-1.258, 2.633, 19.54], [0.749, 6.651, 19.54], [-5.259, 4.635, 19.539], [0.203, 0.57, 20.13], [-1.802, 6.57, 20.081], [-1.164, 10.118, 20.118], [0.822, 4.116, 20.114], [-4.21, 9.147, 21.859], [-2.202, 3.145, 21.859], [1.209, 7.627, 21.847], [-4.818, 5.604, 21.868], [1.775, 3.701, 22.419], [-0.207, 9.739, 22.442], [3.689, 7.672, 22.418], [-2.344, 5.686, 22.397]]}}, {"contact_face": "(110)", "contact_strains_percent": [-0.3, -6.0], "area_angstrom2": 96.3, "formula": "As40Pd24Se54Zn48", "electron_barrier_eV": 1.37, "hole_barrier_eV": 0.92, "interface_energy_J_per_m2": 1.1, "rough_electron_barriers_at_the_semiconductors_upper_and_lower_faces_from_the_field_in_its_middle_eV": [1.32, 1.43], "k_mesh": [4, 2, 1], "largest_force_eV_per_angstrom": 0.069, "relaxation_settled": true, "thickest_mixed_layer_angstrom": 0.0, "contact_atoms": 64, "contact_atoms_over_3.6_angstrom_from_the_semiconductors": 44, "structure_from_the_learned_potential": {"lattice_angstrom": [[8.015, 0.0, 0.0], [0.0, 12.022, 0.0], [0.207, 5.909, 36.949]], "species": ["As", "As", "As", "Pd", "Pd", "As", "Pd", "Pd", "As", "As", "As", "As", "As", "As", "As", "Pd", "Pd", "Pd", "Pd", "As", "Se", "Se", "Se", "Se", "Se", "Se", "Zn", "Zn", "Zn", "Zn", "Zn", "Zn", "Se", "Se", "Se", "Se", "Se", "Se", "Zn", "Zn", "Zn", "Zn", "Zn", "Zn", "Se", "Se", "Se", "Se", "Se", "Se", "Zn", "Zn", "Zn", "Zn", "Zn", "Zn", "Se", "Se", "Se", "Se", "Se", "Se", "Zn", "Zn", "Zn", "Zn", "Zn", "Zn", "Se", "Se", "Se", "Se", "Se", "Se", "Zn", "Zn", "Zn", "Zn", "Zn", "Zn", "Se", "Se", "Se", "Se", "Se", "Se", "Zn", "Zn", "Zn", "Zn", "Zn", "Zn", "Se", "Se", "Se", "Se", "Se", "Se", "Zn", "Zn", "Zn", "Zn", "Zn", "Zn", "Se", "Se", "Se", "Se", "Se", "Se", "Zn", "Zn", "Zn", "Zn", "Zn", "Zn", "Se", "Se", "Se", "Se", "Se", "Se", "Pd", "Pd", "Pd", "As", "As", "Pd", "As", "As", "As", "As", "As", "As", "Pd", "Pd", "As", "As", "Pd", "Pd", "As", "As", "As", "As", "As", "As", "Pd", "Pd", "Pd", "Pd", "As", "As", "As", "As", "As", "As", "As", "As", "Pd", "Pd", "Pd", "Pd", "As", "As", "As", "As"], "cartesian_positions_angstrom": [[5.809, 4.716, -16.178], [5.754, 10.744, -15.978], [0.854, 9.294, -15.291], [5.853, 7.036, -15.308], [1.903, 6.999, -15.276], [0.908, 3.281, -15.131], [5.841, 1.082, -15.075], [1.82, 0.941, -15.052], [2.872, 4.717, -15.076], [2.862, 10.529, -14.987], [5.942, 3.393, -14.13], [5.796, 9.15, -14.109], [7.852, 6.282, -14.154], [7.818, 0.337, -13.722], [3.795, 1.457, -13.514], [3.505, 8.604, -13.284], [7.904, 9.955, -13.115], [3.813, 3.899, -12.976], [7.996, 4.186, -12.963], [0.983, 7.805, -12.675], [-0.003, 1.972, -11.627], [4.029, 6.145, -11.645], [3.923, 10.282, -11.4], [3.996, 2.168, -11.15], [0.14, 5.891, -11.093], [7.966, 10.578, -10.803], [5.868, 6.045, -10.045], [6.157, 1.919, -9.943], [1.875, 1.887, -9.933], [5.805, 9.972, -9.935], [2.315, 5.953, -9.919], [2.107, 9.981, -9.875], [6.051, 4.005, -8.609], [2.034, 3.941, -8.54], [5.976, 7.976, -8.522], [2.04, 7.956, -8.501], [5.942, 0.01, -8.448], [2.006, 0.0, -8.413], [8.012, 7.995, -7.131], [4.055, 3.98, -7.131], [0.015, 4.029, -7.118], [7.974, 12.022, -7.069], [4.013, 8.001, -7.064], [3.99, 0.067, -7.012], [4.012, 2.052, -5.623], [4.012, 5.978, -5.674], [4.007, 10.024, -5.659], [-0.005, 2.026, -5.671], [-0.001, 6.01, -5.674], [-0.004, 9.995, -5.676], [6.011, 10.018, -4.25], [6.011, 2.004, -4.25], [6.011, 6.011, -4.25], [2.004, 10.018, -4.25], [2.004, 2.004, -4.25], [2.004, 6.011, -4.25], [6.011, 12.022, -2.834], [6.011, 4.007, -2.834], [6.011, 8.014, -2.834], [2.004, 12.022, -2.834], [2.004, 4.007, -2.834], [2.004, 8.014, -2.834], [0.0, 8.014, -1.417], [0.0, 0.0, -1.417], [0.0, 4.007, -1.417], [4.007, 8.014, -1.417], [4.007, 0.0, -1.417], [4.007, 4.007, -1.417], [0.0, 10.018, 0.0], [0.0, 2.004, 0.0], [0.0, 6.011, 0.0], [4.007, 10.018, 0.0], [4.007, 2.004, 0.0], [4.007, 6.011, 0.0], [2.004, 6.011, 1.417], [2.004, 10.018, 1.417], [2.004, 2.004, 1.417], [6.011, 6.011, 1.417], [6.011, 10.018, 1.417], [6.011, 2.004, 1.417], [2.004, 8.014, 2.834], [2.004, 12.022, 2.834], [2.004, 4.007, 2.834], [6.011, 8.014, 2.834], [6.011, 12.022, 2.834], [6.011, 4.007, 2.834], [4.007, 4.007, 4.25], [4.007, 8.014, 4.25], [4.007, 0.0, 4.25], [0.0, 4.007, 4.25], [0.0, 8.014, 4.25], [0.0, 0.0, 4.25], [3.989, 5.995, 5.662], [4.005, 10.019, 5.64], [4.021, 2.013, 5.67], [-0.018, 5.998, 5.688], [0.002, 10.017, 5.658], [0.011, 2.022, 5.679], [6.001, 10.02, 7.051], [2.015, 10.016, 7.06], [2.023, 2.047, 7.099], [6.022, 2.059, 7.104], [1.998, 5.965, 7.104], [5.976, 5.952, 7.104], [5.906, 8.004, 8.442], [2.071, 0.007, 8.452], [1.987, 8.007, 8.458], [6.068, 0.011, 8.448], [2.041, 4.003, 8.607], [5.949, 4.004, 8.63], [7.944, 7.943, 9.756], [0.087, 0.018, 9.844], [4.076, 0.151, 9.861], [3.928, 7.974, 9.943], [0.001, 3.968, 9.968], [3.974, 4.048, 10.207], [7.75, 9.941, 11.137], [4.312, 10.113, 11.17], [7.992, 6.05, 11.278], [0.009, 1.905, 11.339], [3.957, 6.162, 11.543], [3.991, 1.918, 11.528], [1.869, 6.752, 12.912], [1.936, 1.106, 12.88], [6.086, 1.237, 12.932], [1.11, 9.161, 12.954], [2.907, 10.791, 12.986], [6.059, 6.428, 13.037], [5.963, 8.924, 13.712], [6.007, 3.658, 13.845], [7.981, 0.259, 14.068], [0.038, 6.148, 14.313], [2.992, 7.558, 15.001], [5.014, 0.263, 14.958], [4.053, 9.872, 15.018], [7.946, 9.897, 15.037], [3.021, 1.633, 15.043], [4.921, 6.17, 15.176], [3.977, 3.893, 15.194], [7.997, 3.94, 15.259], [8.02, 1.64, 16.047], [7.964, 7.686, 16.157], [2.007, 4.624, 16.427], [2.007, 10.635, 16.297], [5.022, 3.162, 17.327], [5.025, 9.212, 17.275], [1.997, 6.916, 17.362], [2.013, 0.884, 17.29], [5.978, 6.906, 17.382], [6.019, 0.868, 17.258], [6.935, 4.611, 17.417], [6.987, 10.594, 17.305], [1.996, 3.164, 18.34], [2.016, 9.202, 18.272], [3.987, 6.161, 18.629], [4.023, 0.144, 18.519], [7.064, 1.59, 19.444], [7.058, 7.592, 19.609], [-0.042, 3.905, 19.565], [0.028, 9.894, 19.552], [4.015, 3.893, 19.584], [4.013, 9.898, 19.543], [0.989, 6.183, 19.653], [1.002, 0.169, 19.531], [4.076, 1.617, 20.468], [4.008, 7.638, 20.541]]}, "structure_relaxed_in_r2scan": {"lattice_angstrom": [[8.015, 0.0, 0.0], [0.0, 12.022, 0.0], [0.216, 5.922, 36.934]], "species": ["As", "As", "As", "Pd", "Pd", "As", "Pd", "Pd", "As", "As", "As", "As", "As", "As", "As", "Pd", "Pd", "Pd", "Pd", "As", "Se", "Se", "Se", "Se", "Se", "Se", "Zn", "Zn", "Zn", "Zn", "Zn", "Zn", "Se", "Se", "Se", "Se", "Se", "Se", "Zn", "Zn", "Zn", "Zn", "Zn", "Zn", "Se", "Se", "Se", "Se", "Se", "Se", "Zn", "Zn", "Zn", "Zn", "Zn", "Zn", "Se", "Se", "Se", "Se", "Se", "Se", "Zn", "Zn", "Zn", "Zn", "Zn", "Zn", "Se", "Se", "Se", "Se", "Se", "Se", "Zn", "Zn", "Zn", "Zn", "Zn", "Zn", "Se", "Se", "Se", "Se", "Se", "Se", "Zn", "Zn", "Zn", "Zn", "Zn", "Zn", "Se", "Se", "Se", "Se", "Se", "Se", "Zn", "Zn", "Zn", "Zn", "Zn", "Zn", "Se", "Se", "Se", "Se", "Se", "Se", "Zn", "Zn", "Zn", "Zn", "Zn", "Zn", "Se", "Se", "Se", "Se", "Se", "Se", "Pd", "Pd", "Pd", "As", "As", "Pd", "As", "As", "As", "As", "As", "As", "Pd", "Pd", "As", "As", "Pd", "Pd", "As", "As", "As", "As", "As", "As", "Pd", "Pd", "Pd", "Pd", "As", "As", "As", "As", "As", "As", "As", "As", "Pd", "Pd", "Pd", "Pd", "As", "As", "As", "As"], "cartesian_positions_angstrom": [[5.813, 4.695, -16.146], [5.754, 10.737, -15.948], [0.888, 9.299, -15.306], [5.836, 7.028, -15.307], [1.885, 6.973, -15.282], [0.884, 3.267, -15.151], [5.817, 1.116, -15.077], [1.806, 0.945, -15.072], [2.843, 4.679, -15.116], [2.891, 10.533, -14.959], [5.921, 3.395, -14.073], [5.8, 9.146, -14.062], [7.838, 6.309, -14.105], [7.807, 0.37, -13.732], [3.768, 1.456, -13.474], [3.502, 8.596, -13.28], [7.94, 9.985, -13.156], [3.752, 3.92, -12.979], [8.028, 4.19, -12.98], [0.957, 7.828, -12.63], [0.039, 1.983, -11.626], [4.037, 6.144, -11.654], [3.898, 10.291, -11.412], [4.006, 2.173, -11.147], [0.146, 5.888, -11.091], [7.95, 10.582, -10.82], [5.861, 6.038, -10.047], [6.185, 1.937, -9.964], [1.892, 1.903, -9.925], [5.786, 9.977, -9.938], [2.336, 5.945, -9.92], [2.083, 9.979, -9.872], [6.057, 4.008, -8.599], [2.038, 3.946, -8.52], [5.971, 7.978, -8.528], [2.042, 7.953, -8.503], [5.948, 0.021, -8.464], [2.003, 0.002, -8.421], [8.009, 7.997, -7.142], [4.062, 3.976, -7.125], [0.015, 4.035, -7.109], [7.972, 12.016, -7.069], [4.013, 8.003, -7.062], [3.993, 0.059, -7.021], [4.014, 2.042, -5.63], [4.013, 5.979, -5.677], [4.008, 10.024, -5.664], [-0.005, 2.023, -5.676], [-0.001, 6.017, -5.676], [-0.004, 9.993, -5.681], [6.011, 10.018, -4.25], [6.011, 2.004, -4.25], [6.011, 6.011, -4.25], [2.004, 10.018, -4.25], [2.004, 2.004, -4.25], [2.004, 6.011, -4.25], [6.011, 12.022, -2.834], [6.011, 4.007, -2.834], [6.011, 8.014, -2.834], [2.004, 12.022, -2.834], [2.004, 4.007, -2.834], [2.004, 8.014, -2.834], [0.0, 8.014, -1.417], [0.0, 0.0, -1.417], [0.0, 4.007, -1.417], [4.007, 8.014, -1.417], [4.007, 0.0, -1.417], [4.007, 4.007, -1.417], [0.0, 10.018, 0.0], [0.0, 2.004, 0.0], [0.0, 6.011, 0.0], [4.007, 10.018, 0.0], [4.007, 2.004, 0.0], [4.007, 6.011, 0.0], [2.004, 6.011, 1.417], [2.004, 10.018, 1.417], [2.004, 2.004, 1.417], [6.011, 6.011, 1.417], [6.011, 10.018, 1.417], [6.011, 2.004, 1.417], [2.004, 8.014, 2.834], [2.004, 12.022, 2.834], [2.004, 4.007, 2.834], [6.011, 8.014, 2.834], [6.011, 12.022, 2.834], [6.011, 4.007, 2.834], [4.007, 4.007, 4.25], [4.007, 8.014, 4.25], [4.007, 0.0, 4.25], [0.0, 4.007, 4.25], [0.0, 8.014, 4.25], [0.0, 0.0, 4.25], [3.983, 5.995, 5.671], [4.002, 10.019, 5.646], [4.022, 2.016, 5.673], [-0.024, 5.995, 5.694], [-0.002, 10.017, 5.663], [0.009, 2.025, 5.68], [5.996, 10.019, 7.054], [2.01, 10.015, 7.061], [2.02, 2.06, 7.091], [6.021, 2.066, 7.103], [1.989, 5.962, 7.108], [5.972, 5.949, 7.108], [5.894, 8.002, 8.445], [2.064, 0.018, 8.44], [1.968, 8.007, 8.465], [6.073, 0.018, 8.443], [2.036, 4.003, 8.613], [5.944, 4.003, 8.64], [7.924, 7.98, 9.766], [0.092, 0.039, 9.841], [4.071, 0.147, 9.833], [3.912, 7.954, 9.94], [-0.005, 3.963, 9.979], [3.966, 4.04, 10.219], [7.729, 9.976, 11.159], [4.271, 10.109, 11.138], [7.997, 6.066, 11.271], [-0.001, 1.912, 11.356], [3.961, 6.156, 11.548], [3.972, 1.891, 11.531], [1.866, 6.772, 12.925], [1.932, 1.046, 12.863], [6.072, 1.176, 12.957], [1.098, 9.184, 12.952], [2.926, 10.77, 12.99], [6.076, 6.437, 13.039], [5.959, 8.912, 13.704], [6.039, 3.587, 13.785], [7.994, 0.229, 14.084], [0.038, 6.139, 14.305], [3.003, 7.568, 14.997], [4.997, 0.254, 15.003], [4.056, 9.876, 15.038], [7.953, 9.902, 15.058], [3.012, 1.643, 15.041], [4.943, 6.193, 15.179], [4.041, 3.888, 15.192], [7.985, 3.93, 15.28], [8.009, 1.621, 16.06], [7.977, 7.684, 16.156], [2.03, 4.634, 16.391], [2.025, 10.638, 16.284], [5.041, 3.153, 17.307], [5.033, 9.201, 17.288], [2.011, 6.921, 17.345], [2.022, 0.894, 17.29], [5.992, 6.906, 17.379], [6.023, 0.856, 17.274], [6.94, 4.606, 17.423], [6.977, 10.58, 17.326], [2.01, 3.183, 18.312], [2.01, 9.209, 18.264], [3.991, 6.16, 18.622], [4.021, 0.135, 18.521], [7.061, 1.582, 19.45], [7.067, 7.579, 19.585], [-0.037, 3.901, 19.55], [0.02, 9.881, 19.542], [4.023, 3.9, 19.587], [4.018, 9.898, 19.528], [0.987, 6.175, 19.645], [0.989, 0.151, 19.53], [4.069, 1.623, 20.454], [4.012, 7.641, 20.524]]}}, {"contact_face": "(110)", "contact_strains_percent": [-0.3, -6.0], "area_angstrom2": 96.3, "formula": "As41Pd24Se54Zn49", "electron_barrier_eV": 1.54, "hole_barrier_eV": 0.75, "interface_energy_J_per_m2": 1.3, "rough_electron_barriers_at_the_semiconductors_upper_and_lower_faces_from_the_field_in_its_middle_eV": [1.48, 1.59], "k_mesh": [6, 2, 1], "largest_force_eV_per_angstrom": 0.058, "relaxation_settled": true, "thickest_mixed_layer_angstrom": 0.0, "contact_atoms": 65, "contact_atoms_over_3.6_angstrom_from_the_semiconductors": 43, "structure_from_the_learned_potential": {"lattice_angstrom": [[4.007, 4.007, 0.0], [-12.022, 12.022, 0.0], [-1.823, 4.829, 37.075]], "species": ["As", "As", "As", "Pd", "As", "Pd", "As", "Pd", "As", "Pd", "As", "As", "As", "As", "As", "As", "Pd", "Pd", "Pd", "As", "Pd", "Se", "Se", "Se", "Se", "Se", "Zn", "Se", "Zn", "Zn", "Zn", "Zn", "Zn", "Se", "Se", "Se", "Se", "Se", "Se", "Zn", "Zn", "Zn", "Zn", "Zn", "Zn", "Se", "Se", "Se", "Se", "Se", "Se", "Zn", "Zn", "Zn", "Zn", "Zn", "Zn", "Se", "Se", "Se", "Se", "Se", "Se", "Zn", "Zn", "Zn", "Zn", "Zn", "Zn", "Se", "Se", "Se", "Se", "Se", "Se", "Zn", "Zn", "Zn", "Zn", "Zn", "Zn", "Se", "Se", "Se", "Se", "Se", "Se", "Zn", "Zn", "Zn", "Zn", "Zn", "Zn", "Se", "Se", "Se", "Se", "Se", "Se", "Zn", "Zn", "Zn", "Zn", "Zn", "Zn", "Se", "Se", "Se", "Se", "Se", "Se", "Zn", "Zn", "Zn", "Zn", "Zn", "Se", "Zn", "Se", "Se", "Se", "Se", "Se", "Zn", "As", "Pd", "Pd", "Pd", "As", "Pd", "As", "As", "As", "As", "Pd", "As", "As", "Pd", "As", "Pd", "Pd", "As", "As", "As", "As", "As", "As", "As", "Pd", "Pd", "Pd", "Pd", "As", "As", "As", "As", "As", "As", "As", "As", "Pd", "Pd", "Pd", "Pd", "As", "As", "As", "As"], "cartesian_positions_angstrom": [[-0.994, 2.938, -16.201], [-6.88, 8.972, -16.265], [-8.313, 12.007, -15.281], [-7.437, 14.304, -15.239], [-10.642, 12.61, -15.217], [-4.413, 11.369, -15.262], [-4.624, 6.788, -15.219], [-1.501, 8.456, -15.163], [-2.32, 6.126, -15.136], [1.453, 5.363, -15.078], [-0.202, 3.83, -14.095], [-6.004, 9.811, -14.154], [-5.597, 13.128, -13.964], [0.349, 7.314, -13.833], [-2.765, 10.369, -13.597], [-8.815, 14.555, -13.197], [-8.002, 10.845, -13.185], [0.884, 1.74, -13.152], [-2.094, 4.898, -12.931], [2.67, 4.86, -12.882], [-4.947, 7.954, -12.939], [-0.444, 6.396, -11.645], [-4.043, 6.044, -11.508], [-4.045, 9.797, -11.405], [-7.964, 13.456, -11.231], [-7.968, 9.438, -11.183], [1.245, 4.766, -10.867], [0.148, 2.517, -10.925], [-1.999, 9.856, -10.01], [-9.905, 9.99, -9.91], [-6.058, 10.001, -9.864], [-2.358, 6.105, -9.743], [-9.882, 13.921, -9.713], [-2.045, 3.991, -8.648], [-5.962, 7.908, -8.547], [2.028, 4.079, -8.562], [-6.009, 11.975, -8.455], [-1.982, 8.056, -8.407], [-10.008, 11.904, -8.414], [-0.075, 4.073, -7.214], [-3.881, 4.016, -7.09], [-7.958, 7.967, -7.106], [3.986, 4.081, -7.067], [-4.02, 7.995, -7.054], [-7.993, 11.982, -7.019], [-8.005, 9.963, -5.651], [-8.025, 14.041, -5.675], [-4.007, 6.004, -5.638], [-4.012, 10.006, -5.652], [-0.001, 2.077, -5.684], [0.007, 6.013, -5.674], [-2.004, 10.018, -4.25], [-6.011, 10.018, -4.25], [2.004, 6.011, -4.25], [-2.004, 6.011, -4.25], [-6.011, 14.025, -4.25], [2.004, 2.004, -4.25], [-6.011, 8.014, -2.834], [-6.011, 12.022, -2.834], [-2.004, 4.007, -2.834], [-2.004, 8.014, -2.834], [-10.018, 12.022, -2.834], [2.004, 4.007, -2.834], [0.0, 8.014, -1.417], [-4.007, 8.014, -1.417], [4.007, 4.007, -1.417], [0.0, 4.007, -1.417], [-4.007, 12.022, -1.417], [-8.014, 12.022, -1.417], [-4.007, 6.011, 0.0], [-4.007, 10.018, 0.0], [0.0, 2.004, 0.0], [0.0, 6.011, 0.0], [-8.014, 10.018, 0.0], [-8.014, 14.025, 0.0], [2.004, 6.011, 1.417], [-2.004, 6.011, 1.417], [-6.011, 14.025, 1.417], [2.004, 2.004, 1.417], [-2.004, 10.018, 1.417], [-6.011, 10.018, 1.417], [-2.004, 4.007, 2.834], [-2.004, 8.014, 2.834], [-10.018, 12.022, 2.834], [2.004, 4.007, 2.834], [-6.011, 8.014, 2.834], [-6.011, 12.022, 2.834], [4.007, 4.007, 4.25], [0.0, 4.007, 4.25], [-4.007, 12.022, 4.25], [-8.014, 12.022, 4.25], [0.0, 8.014, 4.25], [-4.007, 8.014, 4.25], [0.0, 1.992, 5.64], [0.031, 6.013, 5.661], [-8.089, 10.026, 5.671], [-8.046, 14.018, 5.684], [-3.956, 6.006, 5.653], [-4.02, 10.032, 5.672], [-5.974, 6.006, 7.019], [-1.964, 1.964, 7.08], [-6.085, 10.111, 7.052], [-10.064, 13.877, 7.119], [-1.954, 5.977, 7.087], [-10.087, 10.095, 7.186], [-5.971, 8.063, 8.356], [1.914, 3.947, 8.467], [-1.91, 8.016, 8.45], [-1.843, 3.963, 8.509], [-6.089, 12.049, 8.574], [-9.991, 12.016, 8.658], [-7.945, 8.075, 9.755], [3.918, 3.992, 9.778], [0.142, 7.849, 9.821], [-4.027, 8.065, 9.763], [0.104, 3.999, 10.108], [-8.514, 9.997, 11.15], [-6.642, 12.734, 10.929], [-3.799, 6.002, 10.981], [-3.464, 10.047, 11.085], [-0.076, 1.851, 11.366], [0.282, 6.069, 11.525], [-8.551, 14.118, 11.639], [-1.876, 6.722, 12.276], [-6.485, 11.441, 13.007], [-10.366, 12.644, 13.019], [-1.684, 2.453, 13.204], [-7.258, 9.156, 13.143], [-4.166, 10.92, 13.195], [-4.239, 6.156, 13.385], [-7.836, 14.875, 13.865], [-1.9, 8.438, 14.051], [0.453, 2.342, 14.263], [-5.372, 8.08, 14.306], [-6.783, 12.788, 15.115], [-2.598, 3.4, 15.265], [-9.128, 11.995, 15.1], [2.183, 3.793, 15.191], [-8.49, 9.633, 15.206], [-0.893, 6.667, 15.418], [-3.78, 9.644, 15.291], [-3.139, 5.764, 15.443], [-0.247, 1.267, 16.312], [-6.249, 7.254, 16.39], [0.218, 4.729, 16.413], [-5.734, 10.814, 16.352], [-1.195, 7.887, 17.555], [-7.122, 13.944, 17.343], [-1.345, 3.155, 17.501], [-7.311, 9.241, 17.44], [-10.288, 12.254, 17.379], [-4.34, 6.178, 17.585], [2.575, 2.547, 17.392], [-3.516, 8.51, 17.525], [1.078, 5.593, 18.511], [-4.868, 11.661, 18.466], [-2.408, 5.077, 18.7], [-8.36, 11.184, 18.541], [0.56, 0.511, 19.617], [-5.538, 6.55, 19.771], [-6.8, 12.738, 19.587], [-0.847, 6.672, 19.725], [2.233, 3.681, 19.614], [-3.854, 9.736, 19.706], [-0.08, 2.818, 19.666], [-6.159, 8.883, 19.725], [-9.218, 10.271, 20.614], [-3.279, 4.242, 20.788]]}, "structure_relaxed_in_r2scan": {"lattice_angstrom": [[4.007, 4.007, 0.0], [-12.022, 12.022, 0.0], [-1.808, 4.869, 37.03]], "species": ["As", "As", "As", "Pd", "As", "Pd", "As", "Pd", "As", "Pd", "As", "As", "As", "As", "As", "As", "Pd", "Pd", "Pd", "As", "Pd", "Se", "Se", "Se", "Se", "Se", "Zn", "Se", "Zn", "Zn", "Zn", "Zn", "Zn", "Se", "Se", "Se", "Se", "Se", "Se", "Zn", "Zn", "Zn", "Zn", "Zn", "Zn", "Se", "Se", "Se", "Se", "Se", "Se", "Zn", "Zn", "Zn", "Zn", "Zn", "Zn", "Se", "Se", "Se", "Se", "Se", "Se", "Zn", "Zn", "Zn", "Zn", "Zn", "Zn", "Se", "Se", "Se", "Se", "Se", "Se", "Zn", "Zn", "Zn", "Zn", "Zn", "Zn", "Se", "Se", "Se", "Se", "Se", "Se", "Zn", "Zn", "Zn", "Zn", "Zn", "Zn", "Se", "Se", "Se", "Se", "Se", "Se", "Zn", "Zn", "Zn", "Zn", "Zn", "Zn", "Se", "Se", "Se", "Se", "Se", "Se", "Zn", "Zn", "Zn", "Zn", "Zn", "Se", "Zn", "Se", "Se", "Se", "Se", "Se", "Zn", "As", "Pd", "Pd", "Pd", "As", "Pd", "As", "As", "As", "As", "Pd", "As", "As", "Pd", "As", "Pd", "Pd", "As", "As", "As", "As", "As", "As", "As", "Pd", "Pd", "Pd", "Pd", "As", "As", "As", "As", "As", "As", "As", "As", "Pd", "Pd", "Pd", "Pd", "As", "As", "As", "As"], "cartesian_positions_angstrom": [[-1.012, 2.89, -16.194], [-6.934, 8.927, -16.267], [-8.334, 11.994, -15.302], [-7.452, 14.284, -15.279], [-10.653, 12.581, -15.217], [-4.449, 11.33, -15.257], [-4.623, 6.736, -15.217], [-1.527, 8.442, -15.182], [-2.313, 6.102, -15.146], [1.43, 5.306, -15.105], [-0.237, 3.801, -14.075], [-6.037, 9.765, -14.162], [-5.651, 13.106, -13.945], [0.325, 7.271, -13.864], [-2.821, 10.331, -13.541], [-8.796, 14.521, -13.2], [-8.01, 10.822, -13.218], [0.878, 1.736, -13.178], [-2.133, 4.871, -12.962], [2.668, 4.835, -12.953], [-4.973, 7.92, -12.931], [-0.461, 6.398, -11.718], [-4.042, 6.014, -11.516], [-4.047, 9.749, -11.372], [-7.96, 13.505, -11.196], [-7.934, 9.441, -11.184], [1.294, 4.818, -10.877], [0.185, 2.585, -10.96], [-2.003, 9.861, -9.986], [-9.882, 10.016, -9.922], [-6.06, 10.026, -9.838], [-2.403, 6.102, -9.711], [-9.878, 13.994, -9.69], [-2.037, 3.988, -8.655], [-5.956, 7.914, -8.54], [2.051, 4.149, -8.542], [-5.997, 12.001, -8.454], [-1.969, 8.049, -8.401], [-9.999, 11.939, -8.428], [-0.058, 4.08, -7.219], [-3.861, 4.007, -7.077], [-7.954, 7.976, -7.099], [4.002, 4.088, -7.052], [-4.015, 7.997, -7.042], [-7.992, 11.999, -7.021], [-8.002, 9.975, -5.66], [-8.021, 14.049, -5.675], [-4.004, 6.002, -5.645], [-4.01, 10.009, -5.657], [0.005, 2.088, -5.685], [0.006, 6.012, -5.674], [-2.004, 10.018, -4.25], [-6.011, 10.018, -4.25], [2.004, 6.011, -4.25], [-2.004, 6.011, -4.25], [-6.011, 14.025, -4.25], [2.004, 2.004, -4.25], [-6.011, 8.014, -2.834], [-6.011, 12.022, -2.834], [-2.004, 4.007, -2.834], [-2.004, 8.014, -2.834], [-10.018, 12.022, -2.834], [2.004, 4.007, -2.834], [0.0, 8.014, -1.417], [-4.007, 8.014, -1.417], [4.007, 4.007, -1.417], [0.0, 4.007, -1.417], [-4.007, 12.022, -1.417], [-8.014, 12.022, -1.417], [-4.007, 6.011, 0.0], [-4.007, 10.018, 0.0], [0.0, 2.004, 0.0], [0.0, 6.011, 0.0], [-8.014, 10.018, 0.0], [-8.014, 14.025, 0.0], [2.004, 6.011, 1.417], [-2.004, 6.011, 1.417], [-6.011, 14.025, 1.417], [2.004, 2.004, 1.417], [-2.004, 10.018, 1.417], [-6.011, 10.018, 1.417], [-2.004, 4.007, 2.834], [-2.004, 8.014, 2.834], [-10.018, 12.022, 2.834], [2.004, 4.007, 2.834], [-6.011, 8.014, 2.834], [-6.011, 12.022, 2.834], [4.007, 4.007, 4.25], [0.0, 4.007, 4.25], [-4.007, 12.022, 4.25], [-8.014, 12.022, 4.25], [0.0, 8.014, 4.25], [-4.007, 8.014, 4.25], [0.003, 1.992, 5.649], [0.033, 6.012, 5.671], [-8.093, 10.026, 5.675], [-8.046, 14.019, 5.692], [-3.955, 6.006, 5.663], [-4.021, 10.031, 5.678], [-5.977, 6.008, 7.019], [-1.961, 1.959, 7.077], [-6.087, 10.103, 7.04], [-10.061, 13.866, 7.117], [-1.956, 5.976, 7.089], [-10.087, 10.088, 7.187], [-5.982, 8.063, 8.373], [1.922, 3.944, 8.472], [-1.907, 8.019, 8.458], [-1.843, 3.957, 8.521], [-6.117, 12.036, 8.566], [-9.987, 12.01, 8.664], [-7.979, 8.075, 9.748], [3.927, 3.961, 9.776], [0.141, 7.84, 9.825], [-4.025, 8.072, 9.752], [0.105, 3.996, 10.102], [-8.564, 9.993, 11.164], [-6.681, 12.714, 10.925], [-3.776, 6.012, 10.985], [-3.474, 10.048, 11.091], [-0.055, 1.834, 11.367], [0.283, 6.06, 11.541], [-8.566, 14.123, 11.656], [-1.864, 6.715, 12.311], [-6.499, 11.455, 13.037], [-10.357, 12.629, 13.028], [-1.664, 2.475, 13.181], [-7.267, 9.175, 13.154], [-4.172, 10.932, 13.195], [-4.26, 6.126, 13.369], [-7.81, 14.852, 13.868], [-1.887, 8.45, 14.097], [0.452, 2.346, 14.243], [-5.366, 8.118, 14.258], [-6.772, 12.77, 15.133], [-2.614, 3.372, 15.254], [-9.127, 11.978, 15.116], [2.208, 3.776, 15.224], [-8.486, 9.63, 15.204], [-0.912, 6.658, 15.444], [-3.765, 9.661, 15.294], [-3.167, 5.73, 15.431], [-0.231, 1.266, 16.31], [-6.238, 7.277, 16.347], [0.211, 4.71, 16.41], [-5.713, 10.817, 16.354], [-1.206, 7.901, 17.543], [-7.137, 13.93, 17.344], [-1.358, 3.136, 17.467], [-7.304, 9.252, 17.421], [-10.302, 12.238, 17.366], [-4.349, 6.182, 17.561], [2.57, 2.532, 17.402], [-3.521, 8.515, 17.509], [1.068, 5.594, 18.498], [-4.856, 11.671, 18.448], [-2.429, 5.072, 18.666], [-8.357, 11.195, 18.518], [0.554, 0.517, 19.594], [-5.542, 6.57, 19.723], [-6.79, 12.748, 19.566], [-0.871, 6.664, 19.677], [2.228, 3.688, 19.575], [-3.846, 9.735, 19.672], [-0.073, 2.823, 19.616], [-6.157, 8.886, 19.675], [-9.223, 10.291, 20.588], [-3.304, 4.224, 20.744]]}}], "notes_on_the_results": {"notes": ["in cells 2 and 3 the two interfaces together are rich in the semiconductor's anions, as the search could choose among a face's endings and add atoms; a real contact with fewer to draw on could have another barrier", "the search could add or remove atoms at the chemical potentials given, as if from a reservoir, and the interface energy includes what that gained; had the two crystals been their only source, with pure elements left over, the same cells would give 1.54 J/m², or less if those elements reacted in turn", "the calculated gap is 0.2 to 0.4 eV narrower than the measured one"]}, "run_times": ["structure search with the learned potential PET-MAD, 4 runs (116 to 168 atoms): 643 to 858 s each on 16 vCPUs (AMD EPYC, Intel Xeon).", "r²SCAN relaxation in our DFT code, 3 runs (147 to 168 atoms): 240 to 422 s each on 16 vCPUs (AMD EPYC, Intel Xeon).", "r²SCAN single point in our DFT code (147 atoms): 727 s on 60 vCPUs (AMD EPYC).", "r²SCAN single point in our DFT code, 2 runs (166 to 168 atoms): 115 to 238 s each on 60 vCPUs (AMD EPYC, Intel Xeon)."]}